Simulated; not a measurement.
{"formula": "RbLi6NbO6", "space_group": "R-3m", "property": "relaxed structure and formation energy", "method": {"name": "r²SCAN", "program": "dft", "known_error": "On oxides and halides in our tests, it missed measured formation enthalpies by 0.07 eV per atom and volumes by 1% on average. Its competing phases and elements may have used any of our builds. Put on one zero, their energies agreed within 0.13 meV per atom in nine of ten, but about one magnetic run in fifty ended in another state."}, "notes": ["A learned potential took the relaxation's first steps, and DFT finished it. No distortion of lower symmetry was looked for, except any that an order of spins or orbitals brings, so the crystal may be unstable against one.", "The hull is built from a list of measured and predicted phases of these elements, in the same method. Most of those were relaxed by a learned potential and then loosely by DFT, which in a few left the potential's cell as it was.", "In our tests the cohesive energies of 22 transition metals missed by 0.4 eV per atom on average, and a compound carries its elements' errors in proportion.", "The formation energy is relative to bcc Rb, bcc Li, bcc Nb and O₂ molecules.", "Our list of phases has no other structure of this formula, so none was compared.", "In a wide-gap oxide of Ti, V, Nb, Ta, Mo or W, the gap in r²SCAN is typically 0 to 15% below the measured edge of absorption, by our tests."], "structure": {"cell": {"a": 8.239, "c": 7.247}, "sites": [["Rb", "3a", 0, 0, 0], ["Li", "18g", 0.3428, 0, 0.5], ["Nb", "3b", 0, 0, 0.5], ["O", "18h", 0.1186, 0.8814, 0.652]], "relaxed_in": "r²SCAN", "before_relaxation": {"source": "a calculated one, made by putting other elements into a structure from the Materials Project or the Crystallography Open Database and relaxing it with the learned potential PET-OMat", "space_group": "R-3m", "cell": {"a": 8.355, "c": 7.329}, "sites": [["Rb", "3a", 0, 0, 0], ["Li", "18g", 0.3421, 0, 0.5], ["Nb", "3b", 0, 0, 0.5], ["O", "18h", 0.1189, 0.8811, 0.6522]]}}, "values": {"formation_energy_eV_per_atom": -2.318, "energy_above_hull_meV_per_atom": 0, "cohesive_energy_eV_per_atom": 4.72, "band_gap_eV": 4.22, "gap_is_direct": false, "least_direct_gap_eV": 4.41, "density_g_per_cm3": 3.69, "volume_Å3_per_atom": 10.14, "magnetic_order": "none", "dimensions_of_bonding": 3, "is_polar": false, "nearest_neighbours_Å": {"Li–O": 1.94, "Nb–O": 2.02, "Rb–Li": 2.97}, "neighbours": {"Rb": "12 Li at 2.97 Å and 12 O (6 at 3.04 and 6 at 3.07 Å) [distorted RbO₁₂ icosahedron]", "Li": "4 O (2 at 1.94 and 2 at 1.97 Å), 5 Li (2 at 2.42, 1 at 2.59 and 2 at 2.82 Å), 1 Nb at 2.82 Å and 2 Rb at 2.97 Å", "Nb": "6 O at 2.02 Å [NbO₆ octahedron, angles 87 to 93°]", "O": "4 Li (2 at 1.94 and 2 at 1.97 Å), 1 Nb at 2.02 Å and 2 Rb at 3.04 and 3.07 Å"}, "shortest_distances_of_other_pairs_Å": {"Rb–Nb": 3.62}, "lowest_mixture_of_other_formulas": [{"formula": "RbLi4NbO5", "space_group": "P-1", "share_of_atoms": 0.786, "formation_energy_eV_per_atom": -2.409, "structure_is_by_analogy": true}, {"formula": "Li2O", "space_group": "Fm-3m", "share_of_atoms": 0.214, "formation_energy_eV_per_atom": -1.982, "structure_is_from": "the Materials Project"}], "energy_above_that_mixture_meV_per_atom": 0}, "notes_on_the_results": {"notes": ["Through its 4 O, Li shares edges with 3 Li and 1 Nb, and corners with 6 Li (Li–O–Li 93 to 136°) and 2 Nb. Through its 6 O, Nb shares edges with 6 Li, and corners with 12 Li. That count leaves out Rb.", "The relaxed crystal is itself among the listed phases, one from OQMD.", "No moments survive from a start with parallel spins.", "The band gap is indirect, from Γ to the zone-boundary point k = (0.5, 0.5, 0). The least direct gap lies at Γ. Here k is in the reciprocal axes of the conventional cell."]}, "run_times": {"relaxation_and_ground_state": ["The learned potential PET-MAD, first guess at the structure, which DFT may not use (14 atoms): 11 s on 4 vCPUs (Intel Xeon).", "r²SCAN single point, 2 runs (14 atoms): 10 s (7×7×7 k-mesh) and 11 s (80 k-points, spin-polarised) on 4 vCPUs (Intel Xeon 6975P-C).", "r²SCAN relaxation (14 atoms, 80 k-points, 5 steps): 8 s on 4 vCPUs (Intel Xeon 6975P-C).", "r²SCAN single point with band energies, 2 runs (14 atoms, 80 k-points): 10 s (bands at 19 k-points) and 16 s (bands at 65 k-points) on 4 vCPUs (Intel Xeon).", "Together these used 4.4 vCPU-minutes."]}}